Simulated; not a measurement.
{"series": "A free film of a compound in the phase polar orthorhombic (Pca2₁) with (100) faces, 6 layers of cations thick, at its crystal's own lattice, with 2 × (H2O taken up) on each face of the cell", "what_changes": "the compound", "about": "These values are gathered from the members' own records, and the series may have further members that aren't given here. A pair of members is compared in the methods that have both. The methods disagree on it if two put it in opposite orders, each by more than any stated margin, and it's otherwise too close to tell if one is within that margin. Signs are counted likewise. A percentage is null where the mean size is within the margin. Agreement between methods doesn't show that they're right.", "quantities": [{"quantity": "the mean surface energy of its two faces, against free H2O at 0 K, in J/m²", "methods_and_checks": ["Single points, in VASP unless another code is named, on r²SCAN+rVV10 structures that the learned potential PET-MAD searched, at 0 K with static nuclei. One-shot HSE06 is HSE06's energy and levels on r²SCAN+rVV10's orbitals, without self-consistency. r²SCAN+rVV10's adsorption energies of water, with no vibrations, against 10 heats measured on oxides' powders: 39% off on average (our mark is 25%), and 10 are too large in size; the changes between them are 59% off (mark 50%), and 26 of 33 go the right way. This missed our marks. r²SCAN+rVV10's adsorption energies of water and ammonia, with no vibrations, against 6 from thermal desorption off single faces of TiO2 and MgO: 24% off on average (our mark is 25%), and 5 are too large in size; the changes between them are 40% off (mark 50%), and 6 of 6 go the right way. This met our marks. r²SCAN+rVV10's surface energies with water, against 7 measured on powders: 62% off on average (our mark is 25%), and 0 are too large in size; the changes between them are 92% off (mark 50%), and 13 of 17 go the right way. This missed our marks. A search with twice the effort, from another seed, found a lower form, by over 0.02 J/m², in 3 of 34 films with an ending or moved ions that keep their phase. The largest gain was 0.09 J/m², or 8% of their mean surface energy. The records give the forms so found, but a film with no such start may have missed as much."], "members": [{"member": "HfO2", "note": "The bare film that its change counts from is only metastable, 0.06 J/m² over one that has left the phase, in r²SCAN+rVV10.", "r²SCAN+rVV10": -0.05, "r²SCAN": -0.1, "PBEsol": -0.175, "LDA": -0.482, "one-shot HSE06": 0.026, "HSE06": 0.02}, {"member": "ZrO2", "note": "The bare film that its change counts from is only metastable, 0.03 J/m² over one that has left the phase, in r²SCAN+rVV10.", "r²SCAN+rVV10": -0.089, "r²SCAN": -0.132, "PBEsol": -0.192, "LDA": -0.478, "one-shot HSE06": -0.009, "HSE06": -0.014}, {"member": "Hf0.5Zr0.5O2", "note": "The bare film that its change counts from is only metastable, 0.04 J/m² over one that has left the phase, in r²SCAN+rVV10.", "r²SCAN+rVV10": -0.069, "r²SCAN": -0.116, "PBEsol": -0.182, "LDA": -0.476, "one-shot HSE06": 0.008, "HSE06": 0.003}], "agreement": {"margin": 0.02, "all methods": {"on_each_member's_sign": {"agree": 0, "disagree": 1, "too_close_to_tell": 2}, "on_each_pair's_order": {"agree": 0, "disagree": 0, "too_close_to_tell": 3}}, "r²SCAN against r²SCAN+rVV10": {"on_each_member's_sign": {"agree": 3, "disagree": 0}, "on_each_pair's_order": {"agree": 1, "disagree": 0, "too_close_to_tell": 2}, "mean_difference": -0.0467, "mean_absolute_difference_as_percent_of_the_mean_size": 67.3, "mean_absolute_difference_in_changes_between_members_as_percent_of_their_mean_size": 17.9}, "PBEsol against r²SCAN+rVV10": {"on_each_member's_sign": {"agree": 3, "disagree": 0}, "on_each_pair's_order": {"agree": 0, "disagree": 0, "too_close_to_tell": 3}, "mean_difference": -0.114, "mean_absolute_difference_as_percent_of_the_mean_size": 163.9, "mean_absolute_difference_in_changes_between_members_as_percent_of_their_mean_size": 56.4}, "LDA against r²SCAN+rVV10": {"on_each_member's_sign": {"agree": 3, "disagree": 0}, "on_each_pair's_order": {"agree": 0, "disagree": 0, "too_close_to_tell": 3}, "mean_difference": -0.409, "mean_absolute_difference_as_percent_of_the_mean_size": 590.4, "mean_absolute_difference_in_changes_between_members_as_percent_of_their_mean_size": 110.3}, "one-shot HSE06 against r²SCAN+rVV10": {"on_each_member's_sign": {"agree": 0, "disagree": 1, "too_close_to_tell": 2}, "on_each_pair's_order": {"agree": 1, "disagree": 0, "too_close_to_tell": 2}, "mean_difference": 0.0777, "mean_absolute_difference_as_percent_of_the_mean_size": 112.0, "mean_absolute_difference_in_changes_between_members_as_percent_of_their_mean_size": 10.3}, "HSE06 against r²SCAN+rVV10": {"on_each_member's_sign": {"agree": 0, "disagree": 0, "too_close_to_tell": 3}, "on_each_pair's_order": {"agree": 1, "disagree": 0, "too_close_to_tell": 2}, "mean_difference": 0.0723, "mean_absolute_difference_as_percent_of_the_mean_size": 104.3, "mean_absolute_difference_in_changes_between_members_as_percent_of_their_mean_size": 12.8}}}, {"quantity": "the film's energy over the compound's usual crystal, against free H2O at 0 K, in meV per cation", "methods_and_checks": ["Single points, in VASP unless another code is named, on r²SCAN+rVV10 structures that the learned potential PET-MAD searched, at 0 K with static nuclei. One-shot HSE06 is HSE06's energy and levels on r²SCAN+rVV10's orbitals, without self-consistency. r²SCAN+rVV10's adsorption energies of water, with no vibrations, against 10 heats measured on oxides' powders: 39% off on average (our mark is 25%), and 10 are too large in size; the changes between them are 59% off (mark 50%), and 26 of 33 go the right way. This missed our marks. r²SCAN+rVV10's adsorption energies of water and ammonia, with no vibrations, against 6 from thermal desorption off single faces of TiO2 and MgO: 24% off on average (our mark is 25%), and 5 are too large in size; the changes between them are 40% off (mark 50%), and 6 of 6 go the right way. This met our marks. r²SCAN+rVV10's surface energies with water, against 7 measured on powders: 62% off on average (our mark is 25%), and 0 are too large in size; the changes between them are 92% off (mark 50%), and 13 of 17 go the right way. This missed our marks. A search with twice the effort, from another seed, found a lower form, by over 0.02 J/m², in 3 of 34 films with an ending or moved ions that keep their phase. The largest gain was 0.09 J/m², or 8% of their mean surface energy. The records give the forms so found, but a film with no such start may have missed as much."], "members": [{"member": "HfO2", "note": "The bare film that its change counts from is only metastable, 0.06 J/m² over one that has left the phase, in r²SCAN+rVV10.", "r²SCAN+rVV10": 31.6, "r²SCAN": 35.4, "PBEsol": 14.0, "LDA": -78.1, "one-shot HSE06": 78.6, "HSE06": 77.6}, {"member": "ZrO2", "note": "The bare film that its change counts from is only metastable, 0.03 J/m² over one that has left the phase, in r²SCAN+rVV10.", "r²SCAN+rVV10": 11.0, "r²SCAN": 14.7, "PBEsol": 0.9, "LDA": -88.0, "one-shot HSE06": 60.1, "HSE06": 59.1}, {"member": "Hf0.5Zr0.5O2", "note": "The bare film that its change counts from is only metastable, 0.04 J/m² over one that has left the phase, in r²SCAN+rVV10.", "r²SCAN+rVV10": 20.4, "r²SCAN": 23.9, "PBEsol": 6.8, "LDA": -83.1, "one-shot HSE06": 68.3, "HSE06": 67.3}], "agreement": {"margin": 3.0, "all methods": {"on_each_member's_sign": {"agree": 0, "disagree": 3}, "on_each_pair's_order": {"agree": 3, "disagree": 0}}, "r²SCAN against r²SCAN+rVV10": {"on_each_member's_sign": {"agree": 3, "disagree": 0}, "on_each_pair's_order": {"agree": 3, "disagree": 0}, "mean_difference": 3.67, "mean_absolute_difference_as_percent_of_the_mean_size": 17.5, "mean_absolute_difference_in_changes_between_members_as_percent_of_their_mean_size": 1.5}, "PBEsol against r²SCAN+rVV10": {"on_each_member's_sign": {"agree": 2, "disagree": 0, "too_close_to_tell": 1}, "on_each_pair's_order": {"agree": 3, "disagree": 0}, "mean_difference": -13.8, "mean_absolute_difference_as_percent_of_the_mean_size": 65.6, "mean_absolute_difference_in_changes_between_members_as_percent_of_their_mean_size": 36.4}, "LDA against r²SCAN+rVV10": {"on_each_member's_sign": {"agree": 0, "disagree": 3}, "on_each_pair's_order": {"agree": 3, "disagree": 0}, "mean_difference": -104.0, "mean_absolute_difference_as_percent_of_the_mean_size": 495.6, "mean_absolute_difference_in_changes_between_members_as_percent_of_their_mean_size": 51.9}, "one-shot HSE06 against r²SCAN+rVV10": {"on_each_member's_sign": {"agree": 3, "disagree": 0}, "on_each_pair's_order": {"agree": 3, "disagree": 0}, "mean_difference": 48.0, "mean_absolute_difference_as_percent_of_the_mean_size": 228.6, "mean_absolute_difference_in_changes_between_members_as_percent_of_their_mean_size": 10.2}, "HSE06 against r²SCAN+rVV10": {"on_each_member's_sign": {"agree": 3, "disagree": 0}, "on_each_pair's_order": {"agree": 3, "disagree": 0}, "mean_difference": 47.0, "mean_absolute_difference_as_percent_of_the_mean_size": 223.8, "mean_absolute_difference_in_changes_between_members_as_percent_of_their_mean_size": 10.2}}}, {"quantity": "the film's gap, in eV", "methods_and_checks": ["Single points, in VASP unless another code is named, on r²SCAN+rVV10 structures that the learned potential PET-MAD searched, at 0 K with static nuclei. One-shot HSE06 is HSE06's energy and levels on r²SCAN+rVV10's orbitals, without self-consistency. The crystals' ionisation energies in HSE06, one-shot or self-consistent, against 9 from photoemission on oxides and GaN: 7% off on average (our mark is 10%), and 3 are too large in size; the changes between them are 71% off (mark 50%), and 24 of 27 go the right way. This missed our marks. A search with twice the effort, from another seed, found a lower form, by over 0.02 J/m², in 3 of 34 films with an ending or moved ions that keep their phase. The largest gain was 0.09 J/m², or 8% of their mean surface energy. The records give the forms so found, but a film with no such start may have missed as much. With hydrogen on the faces, the levels depend on which of several nearly tied arrangements is lowest. In 33 of our first 94 watered films with several forms, those within 0.1 eV of each other differed by over 0.5 eV in the vacuum's step, and by up to 1.9 eV, or 30% of an ionisation energy. One-shot gaps are wider than self-consistent ones by 10% in TiO2, 32% in CeO2, and within 5% of them in our other compounds that had both."], "members": [{"member": "HfO2", "note": "The bare film that its change counts from is only metastable, 0.06 J/m² over one that has left the phase, in r²SCAN+rVV10.", "r²SCAN+rVV10": 5.09, "one-shot HSE06": 6.33, "HSE06": 6.25}, {"member": "ZrO2", "note": "The bare film that its change counts from is only metastable, 0.03 J/m² over one that has left the phase, in r²SCAN+rVV10.", "r²SCAN+rVV10": 4.56, "one-shot HSE06": 5.78, "HSE06": 5.69}, {"member": "Hf0.5Zr0.5O2", "note": "The bare film that its change counts from is only metastable, 0.04 J/m² over one that has left the phase, in r²SCAN+rVV10.", "r²SCAN+rVV10": 4.53, "one-shot HSE06": 5.77, "HSE06": 5.66}], "agreement": {"margin": 0.05, "all methods": {"on_each_member's_sign": {"agree": 3, "disagree": 0}, "on_each_pair's_order": {"agree": 2, "disagree": 0, "too_close_to_tell": 1}}, "one-shot HSE06 against r²SCAN+rVV10": {"on_each_member's_sign": {"agree": 3, "disagree": 0}, "on_each_pair's_order": {"agree": 2, "disagree": 0, "too_close_to_tell": 1}, "mean_difference": 1.23, "mean_absolute_difference_as_percent_of_the_mean_size": 26.1, "mean_absolute_difference_in_changes_between_members_as_percent_of_their_mean_size": 3.6}, "HSE06 against r²SCAN+rVV10": {"on_each_member's_sign": {"agree": 3, "disagree": 0}, "on_each_pair's_order": {"agree": 2, "disagree": 0, "too_close_to_tell": 1}, "mean_difference": 1.14, "mean_absolute_difference_as_percent_of_the_mean_size": 24.1, "mean_absolute_difference_in_changes_between_members_as_percent_of_their_mean_size": 5.4}}}, {"quantity": "the crystal's ionisation energy through the film's faces, as their mean, in eV", "methods_and_checks": ["Single points, in VASP unless another code is named, on r²SCAN+rVV10 structures that the learned potential PET-MAD searched, at 0 K with static nuclei. One-shot HSE06 is HSE06's energy and levels on r²SCAN+rVV10's orbitals, without self-consistency. The crystals' ionisation energies in HSE06, one-shot or self-consistent, against 9 from photoemission on oxides and GaN: 7% off on average (our mark is 10%), and 3 are too large in size; the changes between them are 71% off (mark 50%), and 24 of 27 go the right way. This missed our marks. A search with twice the effort, from another seed, found a lower form, by over 0.02 J/m², in 3 of 34 films with an ending or moved ions that keep their phase. The largest gain was 0.09 J/m², or 8% of their mean surface energy. The records give the forms so found, but a film with no such start may have missed as much. With hydrogen on the faces, the levels depend on which of several nearly tied arrangements is lowest. In 33 of our first 94 watered films with several forms, those within 0.1 eV of each other differed by over 0.5 eV in the vacuum's step, and by up to 1.9 eV, or 30% of an ionisation energy. One-shot gaps are wider than self-consistent ones by 10% in TiO2, 32% in CeO2, and within 5% of them in our other compounds that had both."], "members": [{"member": "HfO2", "note": "The bare film that its change counts from is only metastable, 0.06 J/m² over one that has left the phase, in r²SCAN+rVV10.", "r²SCAN+rVV10": 6.23, "one-shot HSE06": 6.99, "HSE06": 6.97}, {"member": "ZrO2", "note": "The bare film that its change counts from is only metastable, 0.03 J/m² over one that has left the phase, in r²SCAN+rVV10.", "r²SCAN+rVV10": 6.29, "one-shot HSE06": 7.04, "HSE06": 7.02}, {"member": "Hf0.5Zr0.5O2", "note": "The bare film that its change counts from is only metastable, 0.04 J/m² over one that has left the phase, in r²SCAN+rVV10.", "r²SCAN+rVV10": 6.25, "one-shot HSE06": 7.0, "HSE06": 6.98}], "agreement": {"margin": 0.05, "all methods": {"on_each_member's_sign": {"agree": 3, "disagree": 0}, "on_each_pair's_order": {"agree": 0, "disagree": 0, "too_close_to_tell": 3}}, "one-shot HSE06 against r²SCAN+rVV10": {"on_each_member's_sign": {"agree": 3, "disagree": 0}, "on_each_pair's_order": {"agree": 0, "disagree": 0, "too_close_to_tell": 3}, "mean_difference": 0.753, "mean_absolute_difference_as_percent_of_the_mean_size": 12.0, "mean_absolute_difference_in_changes_between_members_as_percent_of_their_mean_size": null}, "HSE06 against r²SCAN+rVV10": {"on_each_member's_sign": {"agree": 3, "disagree": 0}, "on_each_pair's_order": {"agree": 0, "disagree": 0, "too_close_to_tell": 3}, "mean_difference": 0.733, "mean_absolute_difference_as_percent_of_the_mean_size": 11.7, "mean_absolute_difference_in_changes_between_members_as_percent_of_their_mean_size": null}}}, {"quantity": "the energy of the change from the bare film, against free H2O at 0 K, in eV for each (H2O taken up)", "methods_and_checks": ["Single points, in VASP unless another code is named, on r²SCAN+rVV10 structures that the learned potential PET-MAD searched, at 0 K with static nuclei. One-shot HSE06 is HSE06's energy and levels on r²SCAN+rVV10's orbitals, without self-consistency. r²SCAN+rVV10's adsorption energies of water, with no vibrations, against 10 heats measured on oxides' powders: 39% off on average (our mark is 25%), and 10 are too large in size; the changes between them are 59% off (mark 50%), and 26 of 33 go the right way. This missed our marks. r²SCAN+rVV10's adsorption energies of water and ammonia, with no vibrations, against 6 from thermal desorption off single faces of TiO2 and MgO: 24% off on average (our mark is 25%), and 5 are too large in size; the changes between them are 40% off (mark 50%), and 6 of 6 go the right way. This met our marks. r²SCAN+rVV10's surface energies with water, against 7 measured on powders: 62% off on average (our mark is 25%), and 0 are too large in size; the changes between them are 92% off (mark 50%), and 13 of 17 go the right way. This missed our marks. A search with twice the effort, from another seed, found a lower form, by over 0.02 J/m², in 3 of 34 films with an ending or moved ions that keep their phase. The largest gain was 0.09 J/m², or 8% of their mean surface energy. The records give the forms so found, but a film with no such start may have missed as much."], "members": [{"member": "HfO2", "note": "The bare film that its change counts from is only metastable, 0.06 J/m² over one that has left the phase, in r²SCAN+rVV10.", "r²SCAN+rVV10": -1.606, "r²SCAN": -1.421, "PBEsol": -1.426, "LDA": -1.888, "one-shot HSE06": -1.187, "HSE06": -1.187}, {"member": "ZrO2", "note": "The bare film that its change counts from is only metastable, 0.03 J/m² over one that has left the phase, in r²SCAN+rVV10.", "r²SCAN+rVV10": -1.49, "r²SCAN": -1.315, "PBEsol": -1.324, "LDA": -1.78, "one-shot HSE06": -1.109, "HSE06": -1.114}, {"member": "Hf0.5Zr0.5O2", "note": "The bare film that its change counts from is only metastable, 0.04 J/m² over one that has left the phase, in r²SCAN+rVV10.", "r²SCAN+rVV10": -1.546, "r²SCAN": -1.367, "PBEsol": -1.374, "LDA": -1.829, "one-shot HSE06": -1.149, "HSE06": -1.151}], "agreement": {"margin": 0.03, "all methods": {"on_each_member's_sign": {"agree": 3, "disagree": 0}, "on_each_pair's_order": {"agree": 3, "disagree": 0}}, "r²SCAN against r²SCAN+rVV10": {"on_each_member's_sign": {"agree": 3, "disagree": 0}, "on_each_pair's_order": {"agree": 3, "disagree": 0}, "mean_difference": 0.18, "mean_absolute_difference_as_percent_of_the_mean_size": 11.6, "mean_absolute_difference_in_changes_between_members_as_percent_of_their_mean_size": 8.6}, "PBEsol against r²SCAN+rVV10": {"on_each_member's_sign": {"agree": 3, "disagree": 0}, "on_each_pair's_order": {"agree": 3, "disagree": 0}, "mean_difference": 0.173, "mean_absolute_difference_as_percent_of_the_mean_size": 11.2, "mean_absolute_difference_in_changes_between_members_as_percent_of_their_mean_size": 12.1}, "LDA against r²SCAN+rVV10": {"on_each_member's_sign": {"agree": 3, "disagree": 0}, "on_each_pair's_order": {"agree": 3, "disagree": 0}, "mean_difference": -0.285, "mean_absolute_difference_as_percent_of_the_mean_size": 18.4, "mean_absolute_difference_in_changes_between_members_as_percent_of_their_mean_size": 6.9}, "one-shot HSE06 against r²SCAN+rVV10": {"on_each_member's_sign": {"agree": 3, "disagree": 0}, "on_each_pair's_order": {"agree": 3, "disagree": 0}, "mean_difference": 0.399, "mean_absolute_difference_as_percent_of_the_mean_size": 25.8, "mean_absolute_difference_in_changes_between_members_as_percent_of_their_mean_size": 32.8}, "HSE06 against r²SCAN+rVV10": {"on_each_member's_sign": {"agree": 3, "disagree": 0}, "on_each_pair's_order": {"agree": 3, "disagree": 0}, "mean_difference": 0.397, "mean_absolute_difference_as_percent_of_the_mean_size": 25.6, "mean_absolute_difference_in_changes_between_members_as_percent_of_their_mean_size": 37.1}}}, {"quantity": "the mean surface stress, in N/m", "methods_and_checks": ["Single points, in VASP unless another code is named, on r²SCAN+rVV10 structures that the learned potential PET-MAD searched, at 0 K with static nuclei. One-shot HSE06 is HSE06's energy and levels on r²SCAN+rVV10's orbitals, without self-consistency. It hasn't been checked against measurements. A search with twice the effort, from another seed, found a lower form, by over 0.02 J/m², in 3 of 34 films with an ending or moved ions that keep their phase. The largest gain was 0.09 J/m², or 8% of their mean surface energy. The records give the forms so found, but a film with no such start may have missed as much."], "members": [{"member": "HfO2", "note": "The bare film that its change counts from is only metastable, 0.06 J/m² over one that has left the phase, in r²SCAN+rVV10.", "r²SCAN+rVV10": -0.42}, {"member": "ZrO2", "note": "The bare film that its change counts from is only metastable, 0.03 J/m² over one that has left the phase, in r²SCAN+rVV10.", "r²SCAN+rVV10": -0.4}, {"member": "Hf0.5Zr0.5O2", "note": "The bare film that its change counts from is only metastable, 0.04 J/m² over one that has left the phase, in r²SCAN+rVV10.", "r²SCAN+rVV10": -0.36}]}, {"quantity": "the polar shift in the film's middle, as a percentage of the crystal's", "methods_and_checks": ["Single points, in VASP unless another code is named, on r²SCAN+rVV10 structures that the learned potential PET-MAD searched, at 0 K with static nuclei. One-shot HSE06 is HSE06's energy and levels on r²SCAN+rVV10's orbitals, without self-consistency. It hasn't been checked against measurements. A search with twice the effort, from another seed, found a lower form, by over 0.02 J/m², in 3 of 34 films with an ending or moved ions that keep their phase. The largest gain was 0.09 J/m², or 8% of their mean surface energy. The records give the forms so found, but a film with no such start may have missed as much. With hydrogen on the faces, the levels depend on which of several nearly tied arrangements is lowest. In 33 of our first 94 watered films with several forms, those within 0.1 eV of each other differed by over 0.5 eV in the vacuum's step, and by up to 1.9 eV, or 30% of an ionisation energy."], "members": [{"member": "HfO2", "note": "The bare film that its change counts from is only metastable, 0.06 J/m² over one that has left the phase, in r²SCAN+rVV10.", "r²SCAN+rVV10": 98.0}, {"member": "ZrO2", "note": "The bare film that its change counts from is only metastable, 0.03 J/m² over one that has left the phase, in r²SCAN+rVV10.", "r²SCAN+rVV10": 97.0}, {"member": "Hf0.5Zr0.5O2", "note": "The bare film that its change counts from is only metastable, 0.04 J/m² over one that has left the phase, in r²SCAN+rVV10.", "r²SCAN+rVV10": 97.0}]}]}